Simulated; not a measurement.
{"material": "amorphous Ge₃₀As₅Se₆₅", "family": "infrared chalcogenide glasses", "design": {"base": "Se", "second": "Ge", "second_percent": 30, "third": "As", "third_percent": 5, "fourth": null, "fourth_percent": 0}, "nominal_atomic_percent": {"As": 5.0, "Ge": 30.0, "Se": 65.0}, "method": "One cell of this glass, which learned potentials quenched from the melt and DFT then relaxed. One cell's values scatter about the glass's. The melts were cooled under a load, which was chosen to bring six trial glasses near their measured densities. So fast a quench leaves more disorder than a real glass has, and the composition may really crystallise or unmix. VASP then calculated the cells in r²SCAN+rVV10 at one k-point, without spin. A cell counts as relaxed if no force is over 0.15 eV/Å. A learned potential proposes how the ions follow a strain or a field, and directions in which it slides are pinned. That can leave one cell's modulus a fifth too high. The moduli are Voigt's averages, an upper bound. Neighbours are counted within 0.4 Å of the sum of their covalent radii but not across four-membered rings, and their means are over the atoms. The mean bond length averages each kind of bond's median. The formation energy is from the elements' crystals and molecules, whose runs had their own cutoff and k-meshes, with no correction. The electrons' responses are plain r²SCAN's. The spectrum is of independent electrons on a finer mesh, with the empty bands raised by HSE06's shift. Tauc's line is fitted where α is 100,000 to 400,000 per cm. The index is at 1550 nm, from that spectrum alone. The index leaves out the defects' absorption, below the Tauc gap or under 0.25 eV in r²SCAN. A nearly gapless cell's index can be a fifth from the others'.", "check_against_measurements": {"summary": "Against measurements on chalcogenide films and glasses, this method's mean error, and its root-mean-square error in a change, were: density 3% low and 4% (32 cases, and 1 with no value); Young's modulus 14% low and 20% (32 cases); index 7% high and 11% (18 cases); dielectric constant κ 4% high and 24% (8 cases, and 2 with no value); Tauc gap 22% low and 29% (27 cases). Over amorphous materials of all sorts, they were 1% high and 2% for 50 bond lengths, and 1% high and 13% for 53 coordination numbers. Between like materials the Tauc gap did no better than predicting no change. There were too few cases to judge dielectric constant κ. No formation energy or thermal conductivity was compared.", "properties": {"density": {"bar": "met", "least_change_taken_as_resolved": "10%"}, "Young's modulus": {"bar": "missed, with an error in a change of 20%, against a bar of 13% and 44% for predicting no change", "least_change_taken_as_resolved": "22%"}, "refractive index": {"bar": "missed, with an error in a change of 11%, against a bar of 3.5% and 22% for predicting no change", "least_change_taken_as_resolved": "13%"}, "mean bond length": {"bar": "missed, with an error in a change of 2.7% among films, against a bar of 2% and 22% for predicting no change", "least_change_taken_as_resolved": "4%"}, "mean coordination number": {"bar": "missed, with an error in a change of 13% (15% among films), against a bar of 10% and 69% for predicting no change", "least_change_taken_as_resolved": "17%"}}, "failed": {"Tauc gap, between like materials": "an error in a change of 29%, against a bar of 9% and 24% for predicting no change"}}, "atoms_in_the_cell": {"As": 4, "Ge": 30, "Se": 64}, "density_g_per_cm3": 3.934, "youngs_modulus_gpa": 15.416, "mean_coordination": 2.653, "mean_bond_length_angstrom": 2.382, "formation_energy_ev_per_atom": -0.192, "static_dielectric_constant": 7.295, "refractive_index": 2.39, "tauc_gap_ev": 1.391, "bulk_modulus_gpa": 10.036, "shear_modulus_gpa": 6.196, "electronic_dielectric_constant": 5.524, "hse06_gap_between_levels_at_gamma_ev": 1.774, "failures": [], "structure_from_the_learned_potential": {"cubic_cell_side_angstrom": 14.574, "positions_angstrom": {"As": [[7.741, 3.425, 10.852], [6.191, 2.084, 14.025], [1.944, 8.461, 12.826], [6.29, 1.613, 11.544]], "Ge": [[3.384, 3.634, 1.278], [7.424, 10.557, 10.337], [0.366, 5.721, 1.043], [13.693, 4.068, 14.258], [10.014, 5.311, 7.419], [12.049, 10.679, 2.788], [4.994, 9.388, 12.631], [6.927, 6.905, 10.947], [13.759, 1.386, 12.135], [8.574, 2.575, 4.278], [3.638, 12.911, 2.512], [13.875, 4.416, 7.354], [0.912, 3.916, 4.114], [13.372, 7.101, 12.845], [7.236, 13.477, 2.997], [9.954, 10.382, 0.642], [1.972, 6.471, 6.243], [2.552, 11.65, 13.927], [0.589, 13.304, 7.52], [8.608, 6.13, 4.599], [4.767, 11.747, 5.003], [13.458, 11.08, 5.439], [8.904, 0.287, 6.309], [11.446, 12.79, 7.68], [8.491, 14.0, 9.713], [10.034, 8.543, 11.922], [1.656, 13.685, 11.275], [1.023, 1.78, 9.084], [7.189, 4.435, 1.661], [4.101, 8.587, 6.242]], "Se": [[9.231, 8.428, 14.128], [3.659, 12.885, 12.238], [7.081, 11.613, 4.425], [14.068, 7.829, 0.436], [5.721, 7.952, 4.651], [11.853, 4.285, 8.556], [2.609, 1.204, 10.717], [12.343, 8.811, 11.613], [11.643, 1.608, 13.234], [6.934, 12.385, 8.906], [13.823, 2.91, 5.498], [9.538, 12.62, 6.289], [7.791, 7.986, 5.805], [9.749, 10.453, 10.561], [9.829, 9.834, 2.936], [5.553, 13.769, 1.364], [8.06, 1.303, 8.298], [14.249, 6.664, 6.769], [0.847, 12.19, 9.591], [2.709, 5.828, 0.661], [10.822, 13.536, 9.855], [5.918, 7.261, 13.083], [2.82, 4.449, 5.377], [1.107, 11.577, 6.001], [6.464, 8.625, 9.338], [7.106, 4.325, 13.87], [1.137, 4.107, 8.844], [14.495, 13.846, 12.89], [12.001, 5.209, 13.029], [1.814, 13.193, 1.068], [2.269, 8.298, 4.764], [10.859, 5.818, 5.173], [8.044, 6.557, 2.318], [13.394, 1.202, 9.797], [12.241, 10.972, 0.451], [0.657, 10.581, 12.986], [10.508, 1.716, 5.301], [6.023, 4.857, 10.082], [1.862, 0.667, 7.141], [0.66, 3.141, 12.737], [12.603, 2.224, 0.718], [14.318, 5.799, 3.303], [3.499, 7.093, 7.966], [8.563, 12.248, 0.112], [3.354, 9.116, 10.977], [8.949, 2.857, 2.019], [4.1, 10.028, 0.173], [1.625, 2.408, 2.403], [13.499, 9.226, 3.971], [3.792, 13.899, 4.688], [4.449, 10.776, 7.128], [6.597, 11.099, 12.461], [7.02, 0.695, 4.739], [7.377, 4.231, 5.449], [0.705, 6.945, 11.442], [12.227, 10.574, 7.449], [5.213, 3.718, 2.82], [12.474, 12.667, 3.984], [13.059, 14.311, 6.874], [9.317, 13.632, 1.87], [9.265, 6.471, 11.025], [3.708, 10.651, 3.21], [8.166, 0.131, 11.943], [3.807, 2.352, 13.898]]}}, "structure_relaxed_by_dft": {"cubic_cell_side_angstrom": 14.705, "positions_angstrom": {"As": [[7.906, 3.376, 10.977], [6.211, 2.124, 14.32], [2.032, 8.585, 12.832], [6.324, 1.659, 11.859]], "Ge": [[3.399, 3.662, 1.252], [7.537, 10.856, 10.367], [0.399, 5.794, 0.958], [13.849, 4.215, 14.23], [10.04, 4.191, 7.145], [12.174, 10.668, 2.985], [5.136, 9.522, 12.649], [7.172, 7.083, 10.944], [13.954, 1.405, 12.22], [8.469, 2.513, 4.387], [3.7, 12.892, 2.494], [14.069, 4.264, 7.326], [0.909, 3.955, 4.049], [13.546, 7.351, 12.899], [7.236, 13.577, 3.049], [10.12, 10.516, 0.731], [1.968, 6.503, 6.266], [2.673, 11.731, 14.018], [0.538, 13.314, 7.691], [8.575, 6.041, 4.694], [4.777, 11.749, 5.012], [13.524, 11.057, 5.702], [8.666, 0.219, 6.699], [11.393, 12.995, 7.625], [8.42, 14.459, 9.862], [10.165, 8.865, 12.049], [1.691, 13.8, 11.431], [1.096, 1.689, 9.144], [7.217, 4.455, 1.763], [4.133, 8.625, 6.283]], "Se": [[9.353, 8.629, 14.251], [3.733, 13.011, 12.338], [7.092, 11.674, 4.432], [14.315, 7.949, 0.382], [5.786, 8.047, 4.692], [12.072, 4.052, 8.502], [2.672, 1.164, 10.81], [12.488, 9.158, 11.816], [11.791, 1.749, 13.188], [6.996, 12.735, 8.959], [14.008, 2.844, 5.404], [9.692, 12.853, 6.024], [7.805, 7.916, 5.922], [9.867, 10.826, 10.725], [9.899, 9.946, 3.011], [5.598, 13.799, 1.355], [7.92, 1.916, 8.927], [14.382, 6.564, 6.815], [0.901, 12.26, 9.777], [2.755, 5.876, 0.657], [10.756, 13.997, 9.726], [6.094, 7.393, 13.055], [2.824, 4.533, 5.294], [1.058, 11.444, 6.325], [6.647, 8.859, 9.369], [7.039, 4.393, 14.126], [1.224, 4.006, 8.813], [14.674, 14.021, 13.066], [12.214, 5.43, 12.974], [1.885, 13.208, 1.049], [2.235, 8.399, 4.861], [10.799, 5.613, 5.226], [8.062, 6.566, 2.41], [13.623, 1.079, 9.889], [12.449, 10.991, 0.65], [0.761, 10.693, 13.083], [10.359, 1.928, 5.691], [6.391, 5.02, 9.987], [1.865, 0.508, 7.217], [0.708, 3.188, 12.79], [12.613, 2.473, 0.567], [14.405, 5.813, 3.208], [3.567, 7.065, 7.969], [8.825, 12.442, 0.142], [3.477, 9.228, 10.998], [8.973, 2.862, 2.15], [4.211, 10.07, 0.087], [1.629, 2.452, 2.343], [13.415, 9.129, 4.307], [3.708, 13.864, 4.677], [4.502, 10.816, 7.173], [6.686, 11.279, 12.522], [6.958, 0.638, 4.767], [7.183, 4.208, 5.413], [0.685, 7.213, 11.403], [12.192, 10.764, 7.693], [5.199, 3.717, 2.831], [12.748, 12.652, 4.122], [13.215, 14.38, 6.947], [9.36, 13.777, 1.995], [9.523, 6.798, 11.062], [3.776, 10.616, 3.19], [8.206, 0.174, 12.196], [3.837, 2.381, 14.006]]}}, "run_times": ["melt and quench on a learned NEP in LAMMPS, and an anneal on PET-MAD-S 1.6, 6 runs (98 to 102 atoms): 719 to 1,401 s each on 4 vCPUs (AMD EPYC, Intel Xeon).", "r²SCAN+rVV10 relaxation in VASP, 6 runs (98 to 102 atoms): 977 to 2,250 s each on 16 vCPUs (AMD EPYC, Intel Xeon).", "r²SCAN response to a field in VASP, 4 runs (98 to 102 atoms): 1,340 to 2,657 s each on 16 vCPUs (AMD EPYC, Intel Xeon).", "r²SCAN+rVV10 force constants in VASP, 4 runs (98 to 102 atoms): 529 to 784 s each on 16 vCPUs (AMD EPYC, Intel Xeon).", "r²SCAN+rVV10 elastic constants in VASP, 6 runs (98 to 102 atoms): 782 to 1,178 s each on 16 vCPUs (AMD EPYC, Intel Xeon).", "HSE06 levels in VASP, 4 runs (98 to 102 atoms): 147 to 254 s each on 16 vCPUs (AMD EPYC, Intel Xeon).", "r²SCAN optical spectrum in VASP, 4 runs (98 to 102 atoms): 364 to 695 s each on 16 vCPUs (AMD EPYC, Intel Xeon)."]}